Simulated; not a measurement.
{"material": "amorphous Si₁₂Ge₇Se₆₈S₁₃", "family": "selector and phase-change alloys", "design": {"base": "Se", "second": "Ge", "second_percent": 7, "third": "S", "third_percent": 13, "fourth": "Si", "fourth_percent": 12}, "nominal_atomic_percent": {"Ge": 7.0, "S": 13.0, "Se": 68.0, "Si": 12.0}, "method": "One cell of this glass, which learned potentials quenched from the melt and DFT then relaxed. One cell's values scatter about the glass's. The melts were cooled under a load, which was chosen to bring six trial glasses near their measured densities. So fast a quench leaves more disorder than a real glass has, and the composition may really crystallise or unmix. VASP then calculated the cells in r²SCAN+rVV10 at one k-point, without spin. A cell counts as relaxed if no force is over 0.15 eV/Å. A learned potential proposes how the ions follow a strain or a field, and directions in which it slides are pinned. That can leave one cell's modulus a fifth too high. The moduli are Voigt's averages, an upper bound. Neighbours are counted within 0.4 Å of the sum of their covalent radii but not across four-membered rings, and their means are over the atoms. The mean bond length averages each kind of bond's median. The formation energy is from the elements' crystals and molecules, whose runs had their own cutoff and k-meshes, with no correction. The electrons' responses are plain r²SCAN's. The spectrum is of independent electrons on a finer mesh, with the empty bands raised by HSE06's shift. Tauc's line is fitted where α is 100,000 to 400,000 per cm. The index is at 1550 nm, from that spectrum alone. The index leaves out the defects' absorption, below the Tauc gap or under 0.25 eV in r²SCAN. A nearly gapless cell's index can be a fifth from the others'.", "check_against_measurements": {"summary": "Against measurements on chalcogenide films and glasses, this method's mean error, and its root-mean-square error in a change, were: density 3% low and 4% (32 cases, and 1 with no value); Young's modulus 14% low and 20% (32 cases); index 7% high and 11% (18 cases); dielectric constant κ 4% high and 24% (8 cases, and 2 with no value); Tauc gap 22% low and 29% (27 cases). Over amorphous materials of all sorts, they were 1% high and 2% for 50 bond lengths, and 1% high and 13% for 53 coordination numbers. Between like materials the Tauc gap did no better than predicting no change. There were too few cases to judge dielectric constant κ. No formation energy or thermal conductivity was compared.", "properties": {"density": {"bar": "met", "least_change_taken_as_resolved": "10%"}, "Young's modulus": {"bar": "missed, with an error in a change of 20%, against a bar of 13% and 44% for predicting no change", "least_change_taken_as_resolved": "22%"}, "refractive index": {"bar": "missed, with an error in a change of 11%, against a bar of 3.5% and 22% for predicting no change", "least_change_taken_as_resolved": "13%"}, "mean bond length": {"bar": "missed, with an error in a change of 2.7% among films, against a bar of 2% and 22% for predicting no change", "least_change_taken_as_resolved": "4%"}, "mean coordination number": {"bar": "missed, with an error in a change of 13% (15% among films), against a bar of 10% and 69% for predicting no change", "least_change_taken_as_resolved": "17%"}}, "failed": {"Tauc gap, between like materials": "an error in a change of 29%, against a bar of 9% and 24% for predicting no change"}}, "atoms_in_the_cell": {"Ge": 7, "S": 13, "Se": 68, "Si": 12}, "density_g_per_cm3": 3.593, "youngs_modulus_gpa": 10.84, "mean_coordination": 2.38, "mean_bond_length_angstrom": 2.303, "formation_energy_ev_per_atom": -0.177, "bulk_modulus_gpa": 10.364, "shear_modulus_gpa": 4.089, "failures": [], "structure_from_the_learned_potential": {"cubic_cell_side_angstrom": 14.514, "positions_angstrom": {"Ge": [[3.409, 9.286, 0.224], [5.687, 7.362, 9.711], [10.699, 4.526, 12.818], [3.581, 11.581, 2.744], [10.944, 0.97, 5.569], [12.905, 1.523, 3.347], [14.476, 8.707, 6.306]], "S": [[13.439, 6.892, 7.131], [8.576, 13.084, 3.223], [11.873, 11.862, 3.704], [3.058, 13.483, 3.786], [2.537, 12.809, 11.936], [5.961, 8.314, 3.415], [1.961, 0.064, 9.465], [4.82, 9.429, 9.932], [10.667, 1.309, 3.37], [6.805, 4.973, 5.495], [2.785, 7.701, 1.686], [1.32, 12.822, 6.559], [5.797, 11.682, 2.643]], "Se": [[1.175, 1.449, 8.078], [2.804, 3.66, 1.059], [1.302, 0.558, 1.351], [4.588, 2.039, 10.065], [5.02, 11.854, 6.576], [8.151, 0.584, 9.3], [7.076, 7.121, 11.617], [1.772, 12.397, 8.649], [13.589, 14.506, 1.64], [2.167, 8.716, 7.172], [13.062, 10.544, 6.788], [4.065, 5.657, 9.898], [13.309, 0.927, 5.598], [9.137, 6.669, 2.913], [9.687, 3.909, 10.737], [9.507, 0.956, 12.815], [2.399, 11.368, 0.746], [3.148, 1.869, 12.028], [1.183, 2.372, 14.363], [5.991, 12.464, 11.116], [11.853, 9.103, 10.404], [7.836, 11.273, 8.419], [5.373, 13.98, 7.604], [11.451, 7.352, 0.59], [9.91, 2.724, 6.825], [9.976, 12.332, 11.315], [9.973, 4.569, 3.452], [6.827, 6.578, 2.315], [5.709, 9.333, 14.334], [13.015, 7.062, 10.864], [8.711, 9.777, 1.606], [10.354, 6.872, 13.06], [2.387, 8.358, 12.829], [1.634, 8.077, 9.392], [8.22, 9.169, 11.292], [8.019, 5.921, 7.054], [6.892, 1.538, 4.517], [3.011, 10.115, 4.534], [9.92, 13.528, 6.433], [13.586, 8.047, 0.035], [13.433, 10.738, 10.146], [12.827, 3.57, 12.342], [6.096, 2.968, 6.177], [0.346, 13.219, 12.395], [10.93, 12.47, 0.417], [13.941, 11.133, 12.486], [0.102, 5.871, 0.023], [13.628, 3.663, 2.63], [3.613, 5.007, 13.835], [6.767, 2.028, 0.735], [3.627, 14.346, 13.057], [10.854, 4.531, 5.66], [7.484, 12.832, 14.342], [0.44, 4.57, 9.403], [2.444, 2.631, 4.74], [14.036, 4.704, 4.683], [0.019, 8.575, 3.941], [5.769, 3.983, 10.413], [12.896, 3.741, 8.528], [1.85, 4.908, 4.571], [3.167, 2.313, 6.918], [10.032, 3.625, 0.423], [12.206, 8.139, 3.962], [9.494, 10.139, 5.409], [5.493, 2.219, 2.662], [11.785, 0.75, 9.841], [6.698, 7.777, 7.613], [7.745, 4.132, 0.225]], "Si": [[6.657, 10.479, 10.221], [14.321, 6.724, 9.055], [2.193, 6.713, 14.398], [6.875, 13.213, 9.138], [8.921, 12.028, 1.387], [3.07, 12.211, 5.518], [9.824, 0.03, 10.767], [9.488, 13.26, 13.347], [11.77, 2.985, 10.4], [6.449, 9.775, 1.935], [11.723, 10.124, 4.975], [9.959, 12.218, 4.575]]}}, "structure_relaxed_by_dft": {"cubic_cell_side_angstrom": 14.527, "positions_angstrom": {"Ge": [[3.296, 9.338, 0.193], [5.694, 7.408, 9.721], [10.751, 4.499, 12.816], [3.51, 11.572, 2.785], [10.902, 0.983, 5.503], [12.897, 1.488, 3.281], [14.499, 8.587, 6.274]], "S": [[13.397, 6.832, 7.171], [8.54, 13.035, 3.245], [11.876, 11.883, 3.751], [2.971, 13.464, 3.852], [2.549, 12.925, 12.064], [5.855, 8.269, 3.352], [2.014, 0.078, 9.556], [4.816, 9.471, 10.0], [10.649, 1.253, 3.292], [6.823, 5.154, 5.419], [2.721, 7.673, 1.594], [1.392, 12.716, 6.78], [5.737, 11.668, 2.631]], "Se": [[1.226, 1.345, 8.062], [2.805, 3.789, 0.971], [1.377, 0.666, 1.453], [4.524, 2.12, 10.037], [5.098, 11.946, 6.546], [8.191, 0.589, 9.359], [7.138, 7.118, 11.574], [2.095, 12.362, 8.813], [13.703, 14.476, 1.624], [2.203, 8.492, 7.078], [13.133, 10.469, 6.785], [4.109, 5.666, 9.922], [13.276, 0.978, 5.563], [9.058, 6.734, 2.944], [9.704, 3.825, 10.769], [9.605, 0.899, 12.881], [2.265, 11.384, 0.816], [3.194, 1.943, 12.066], [1.129, 2.449, 14.435], [5.972, 12.506, 11.156], [12.146, 9.157, 10.528], [7.843, 11.321, 8.471], [5.415, 14.058, 7.613], [11.378, 7.41, 0.524], [9.831, 2.712, 6.771], [10.014, 12.3, 11.347], [9.995, 4.669, 3.453], [6.77, 6.572, 2.234], [5.607, 9.378, 14.299], [13.161, 7.034, 10.936], [8.623, 9.734, 1.583], [10.355, 6.85, 12.996], [2.237, 8.476, 12.796], [1.574, 8.098, 9.324], [8.249, 9.194, 11.294], [8.043, 6.08, 6.996], [7.01, 1.688, 4.459], [3.025, 10.114, 4.6], [9.873, 13.574, 6.418], [13.513, 8.099, 14.489], [13.783, 10.747, 10.617], [12.883, 3.541, 12.301], [6.073, 3.141, 6.01], [0.384, 13.444, 12.495], [10.924, 12.375, 0.462], [13.998, 11.398, 12.955], [14.524, 5.925, 14.456], [13.545, 3.652, 2.57], [3.501, 5.058, 13.651], [6.862, 1.964, 0.649], [3.715, 14.464, 13.129], [10.787, 4.57, 5.682], [7.492, 12.828, 14.357], [0.463, 4.469, 9.34], [2.414, 2.474, 4.732], [13.998, 4.633, 4.657], [14.514, 8.429, 3.906], [5.836, 4.001, 10.355], [12.929, 3.658, 8.491], [1.808, 4.734, 4.53], [3.16, 2.3, 6.938], [10.104, 3.65, 0.425], [12.165, 8.144, 3.94], [9.53, 10.128, 5.458], [5.58, 2.146, 2.563], [11.807, 0.702, 9.828], [6.655, 7.871, 7.608], [7.799, 4.098, 0.158]], "Si": [[6.656, 10.512, 10.264], [14.359, 6.644, 9.051], [2.098, 6.75, 14.298], [6.87, 13.256, 9.184], [8.888, 11.988, 1.411], [3.076, 12.205, 5.596], [9.864, 14.52, 10.811], [9.524, 13.212, 13.389], [11.799, 2.933, 10.384], [6.35, 9.76, 1.9], [11.763, 10.128, 4.994], [9.947, 12.207, 4.598]]}}, "run_times": ["melt and quench on a learned NEP in LAMMPS, and an anneal on PET-MAD-S 1.6, 6 runs (100 atoms): 1,399 to 1,495 s each on 4 vCPUs (AMD EPYC).", "r²SCAN+rVV10 relaxation in VASP, 6 runs (100 atoms): 438 to 1,115 s each on 16 vCPUs (AMD EPYC, Intel Xeon).", "r²SCAN response to a field in VASP, 4 runs (100 atoms): 1,103 to 2,213 s each on 16 vCPUs (AMD EPYC, Intel Xeon).", "r²SCAN+rVV10 force constants in VASP, 4 runs (100 atoms): 539 to 843 s each on 16 vCPUs (AMD EPYC, Intel Xeon).", "r²SCAN+rVV10 elastic constants in VASP, with no result: 1,137 s on 16 vCPUs (AMD EPYC).", "HSE06 levels in VASP, 4 runs (100 atoms): 191 to 354 s each on 16 vCPUs (AMD EPYC, Intel Xeon).", "r²SCAN optical spectrum in VASP, 4 runs (100 atoms): 413 to 1,045 s each on 16 vCPUs (AMD EPYC, Intel Xeon).", "r²SCAN+rVV10 elastic constants in VASP, 5 runs (100 atoms): 1,081 to 2,140 s each on 16 vCPUs (AMD EPYC, Intel Xeon)."]}